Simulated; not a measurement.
{"molecule": "GaF3(NHMe2)", "what": "The cross section and rate for the ionisation of (dimethylamine)trifluorogallium by electrons, with its polarisability, in the gas", "formula": "C2H7F3GaN", "ligands": {"NHMe2": "dimethylamine"}, "about": "Each species is calculated as one molecule in vacuum, in its lowest form found. Molecules are chosen to fill series, and some have never been made.", "series": ["The ions of MF3(NHMe2), in the gas", "The ions of Ga(NHMe2)X3, in the gas", "The ions of GaF3L (L neutral), in the gas"], "method": {"structure": "The lowest form found of the neutral, a singlet, from starts that the learned potential OrbMol-v2 proposed. It was relaxed in ωB97X-D3(BJ), in PySCF.", "cross_section": "The binary-encounter-Bethe (BEB) model of Kim and Rudd (Phys. Rev. A 50, 3954), a formula with no fitted constant, on the binding and kinetic energies of Hartree–Fock orbitals from PySCF 2.15.1. Those are in def2-TZVP. The level with the largest share (95%) of the orbital that ωB97X-D3(BJ)'s ion lacks is moved to ωB97M-V's vertical ionisation energy, as is any that lies above that, and the others keep Hartree–Fock's energies, which are often too deep. The rates depend strongly on those levels, so they're rougher than the peak. It's the total over all the ions that a collision gives, but leaves out excitation followed by autoionisation. Orbitals of like energies are listed together. Atoms beyond Ne have that basis uncontracted, and SBKJC core potentials, after Huo and Kim (Chem. Phys. Lett. 319, 576). Ionisation from those cores is left out.", "on_G₀W₀'s_levels": "The same sum, on ωB97X-D3(BJ)'s orbitals in that basis, with their binding energies from PySCF's G₀W₀ (density-fitted, by analytic continuation), and with no level moved. Each estimates a band of the photoelectron spectrum, without spin–orbit coupling, though beyond about 20 eV a real band often breaks up into satellites. Levels that DFT puts deeper than 40 eV only keep DFT's energies, and are marked so. A level's make-up is Löwdin's, in the free atoms' orbitals.", "dipole_and_polarisability": "ωB97M-V without its VV10 term, in PySCF, with all electrons in x2c-TZVPPall and diffuse functions. The polarisability is the electronic part alone, from the dipole in small static fields."}, "checks_against_measurements": ["On 13 measured peak cross sections of main-group molecules (etchants, CO2 and halides of Si, Ga, Ge and Sn), BEB on Hartree–Fock's levels is off by a mean of 1.54 Å² (20.6%), and it misses the limits that were set beforehand (20% in values, 50% in their differences, and 85% of those with the right sign). Its mean signed error is -9.8%, and its largest is 3.71 Å². Its differences between related molecules are 38% off, and 10 of the 11 that are clearly not zero have the right sign. On those 13, BEB on G₀W₀'s levels is off by 22.7%, and misses the limits too. On 7 more (alcohols, oxides of nitrogen and C2H2), which are too few to judge, the two are off by 12.5% and 20.6%, or 16.1% and 19.5% with a rough value for SiMe4.", "The rates, and the cross sections away from the peak, aren't checked.", "On 240 measured photoelectron bands up to 20 eV, of 50 small closed-shell molecules with no metal (matched in order), G₀W₀ is off by a mean of 0.24 eV (1.6%) and at most 1.0 eV, which passes the limit of 3% that was set beforehand. On 58 measured first bands of closed shells, many with heavy atoms, G₀W₀ is off by a mean of 0.15 eV (1.3%) and at most 0.5 eV, which passes the limit of 3% that was set beforehand. Radicals' aren't checked.", "On 16 measured polarisabilities (of hydrides, halides, three metallocenes and OsO4), ωB97M-V is off by a mean of 0.31 Å³ (3.6%), which passes the limit of 6% that was set beforehand, as do its trends. It had no case like this one, so this counts as unchecked."], "vertical_ionisation_energy_eV": {"ωB97M-V": 11.99, "PBE0-D3(BJ)": 11.64, "r²SCAN-D4": 11.2, "B2GP-PLYP-D3(BJ)": 12.08, "CCSD(T)": 12.26}, "Hartree–Fock_orbitals_[binding_eV,kinetic_eV,electrons]": [[13.6, 52.6, 2, "moved to the ionisation energy"], [15.4, 47.8, 2], [15.6, 60.2, 2], [15.8, 81.6, 8], [16.1, 72.4, 4], [16.3, 38.9, 2], [16.8, 77.9, 2], [16.9, 70.0, 2], [18.0, 37.4, 2], [18.0, 61.9, 2], [19.4, 39.7, 2], [20.4, 35.3, 2], [25.2, 39.2, 2], [27.5, 38.1, 2], [32.5, 344.7, 10], [35.3, 58.8, 2], [41.0, 107.3, 6], [123.6, 166.5, 6], [179.5, 88.4, 2], [307.5, 435.9, 4], [426.1, 601.9, 2], [713.6, 1013.4, 6]], "BEB_cross_section_Å²": {"12 eV": 0.000853, "15 eV": 0.194, "20 eV": 1.82, "30 eV": 5.63, "50 eV": 9.8, "70 eV": 11.4, "100 eV": 12.1, "200 eV": 10.8, "500 eV": 7.05, "1000 eV": 4.5}, "its_peak": {"eV": 104, "Å²": 12.1}, "BEB_rate_coefficient_for_Maxwellian_electrons_m³_per_s": {"kT = 2 eV": {"value": 4.5e-17, "with_the_methods'_highest_and_lowest_ionisation_energies": [4.1e-17, 6e-17]}, "kT = 3 eV": {"value": 6.5e-16, "with_the_methods'_highest_and_lowest_ionisation_energies": [6.2e-16, 7.5e-16]}, "kT = 5 eV": {"value": 6.9e-15, "with_the_methods'_highest_and_lowest_ionisation_energies": [6.8e-15, 7.4e-15]}, "kT = 10 eV": {"value": 5.3e-14, "with_the_methods'_highest_and_lowest_ionisation_energies": [5.3e-14, 5.5e-14]}}, "on_G₀W₀'s_levels": {"G₀W₀_levels_[binding_eV,kinetic_eV,electrons,make-up]": [[12.4, 67.1, 2, "42% N 2p, 30% F 2p"], [13.7, 90.5, 10, "97% F 2p"], [14.3, 67.7, 2, "70% F 2p"], [14.8, 34.9, 2, "53% C 2p, 32% H 1s"], [14.8, 78.8, 4, "85% F 2p"], [15.1, 37.5, 2, "40% C 2p, 33% H 1s"], [15.7, 30.5, 2, "58% C 2p, 34% H 1s"], [16.4, 62.1, 2, "58% F 2p"], [17.0, 37.7, 2, "44% C 2p, 31% N 2p"], [18.0, 36.5, 2, "34% C 2p, 28% N 2p"], [18.9, 36.1, 2, "39% N 2p, 29% C 2p"], [22.9, 43.3, 2, "35% H 1s, 28% C 2s"], [24.6, 47.3, 2, "47% C 2s, 29% H 1s"], [26.9, 343.9, 10, "96% Ga 3d"], [30.6, 50.9, 2, "49% N 2s"], [35.1, 107.5, 6, "88% F 2s"], [105.5, 165.3, 6, "100% Ga 3p", "DFT's"], [156.3, 87.7, 2, "100% Ga 3s", "DFT's"], [281.5, 435.5, 4, "99% C 1s", "DFT's"], [394.8, 601.4, 2, "100% N 1s", "DFT's"], [672.1, 1012.9, 6, "100% F 1s", "DFT's"]], "BEB_cross_section_Å²": {"15 eV": 0.38, "20 eV": 2.84, "30 eV": 7.25, "50 eV": 11.8, "70 eV": 13.5, "100 eV": 14.0, "200 eV": 12.4, "500 eV": 8.03, "1000 eV": 5.11}, "its_peak": {"eV": 98, "Å²": 14.0}, "BEB_rate_coefficient_for_Maxwellian_electrons_m³_per_s": {"kT = 2 eV": 7.1e-17, "kT = 3 eV": 1e-15, "kT = 5 eV": 9.8e-15, "kT = 10 eV": 6.9e-14}, "agreement": "Its first level, at 12.44 eV, is 4% above ωB97M-V's vertical ionisation energy. Its peak is 16% above that on Hartree–Fock's levels, and its rate at kT = 3 eV is 54% above theirs."}, "in_ωB97M-V": {"dipole_moment_D": 6.77, "mean_polarisability_Å³": 8.8}, "atoms_in_ωB97X-D3(BJ)_Å": "Ga 0.000 0.000 0.000; F 0.203 -0.604 -1.648; F -0.456 -1.198 1.214; F -0.721 1.604 0.155; C 2.495 1.389 -0.413; N 1.929 0.371 0.500; C 2.699 -0.892 0.504; H 1.887 2.301 -0.352; H 3.541 1.613 -0.152; H 2.446 0.999 -1.439; H 1.912 0.749 1.444; H 2.235 -1.591 1.213; H 3.749 -0.712 0.781; H 2.654 -1.329 -0.503", "run_times": ["ωB97X-D3(BJ) relaxations of a neutral species, with its vibrations, and its single points in four functionals and with spin–orbit coupling, and its ions at that structure, its Hartree–Fock orbitals and its dipole in small fields, in PySCF (14 atoms): 336 s on 8 vCPUs (AMD EPYC).", "ωB97X-D3(BJ) single points of a neutral and its cation, with the neutral's Hartree–Fock orbitals and G0W0 levels, in PySCF (14 atoms): 190 s on 4 vCPUs (Intel Xeon)."]}